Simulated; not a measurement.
{"formula": "K4RhO5", "space_group": "I4", "property": "magnetic ground state among collinear orders", "method": {"name": "r²SCAN", "program": "dft", "known_error": "On insulators without a U in our tests, it told rightly whether a magnet has a net moment or is an antiferromagnet in 124 of 135, missed measured ordered moments by 0.4 μB on average, and gave an order to 9 of 22 that really have none. Its competing phases and elements may have used any of our builds. Put on one zero, their energies agreed within 0.13 meV per atom in nine of ten, but about one magnetic run in fifty ended in another state."}, "notes": ["The moments are spins alone, and a site's is that within a sphere whose radius is about 0.4 of its atom's shortest bond. That holds only a third to three quarters of a 4d or 5d ion's spin.", "A label such as O1 counts that element's sites, in the structure's order."], "caution": "Some of these results are doubtful; see the notes after them.", "values": {"magnetic_order": "antiferromagnetic", "kind_of_order_is_decided_in_this_method": true, "net_moment_μB_per_formula_unit": 0.0, "site_moments_μB": {"Rh": [1.13, -1.13], "O1": [0.19, -0.19], "O2": [0.27, -0.27]}, "list_of_orders": [{"order": "the ground state's order (spins opposed in none of the Rh–Rh pairs at 5.38 Å and all at 6.28 Å)", "energy_meV_per_magnetic_atom": -6.7}, {"order": "spins opposed in all of the Rh–Rh pairs at 5.38 Å and half at 6.28 Å", "energy_meV_per_magnetic_atom": -6.1}, {"order": "spins opposed in none of the Rh–Rh pairs at 5.38 Å and half at 6.28 Å", "energy_meV_per_magnetic_atom": -3.8}, {"order": "parallel spins", "energy_meV_per_magnetic_atom": 0}]}, "structure": {"cell": {"a": 8.018, "c": 5.378}, "sites": [["K", "8c", 0.0987, 0.2982, 0], ["Rh", "2a", 0, 0, 0.4532], ["O", "2a", 0, 0, 0.1123], ["O", "8c", 0.073, 0.2245, 0.5053]], "relaxed_in": "r²SCAN", "starting_structure": "a calculated one from the Alexandria database"}, "ground_state": {"method": "r²SCAN", "program": "dft", "energy_above_hull_meV_per_atom": 10}, "notes_on_the_results": {"notes": ["By their coarse meshes of k-points, the list's energies can be several meV off.", "Spins are parallel out to 5.38 Å, and opposed in all of the Rh–Rh pairs at 6.28 Å and in none at 8.02 Å. The spins form alternating (100) layers, 4.0 Å apart.", "This is the lowest state found from five collinear starts. The list's distances and energies, per Rh, are from rougher runs with fewer k-points, on the structure relaxed from parallel spins. With the full k-points, and relaxed only where that promised a gain, this state lies 6.7 meV per Rh below parallel spins. Relaxing this order promised next to no gain, so its structure is the one to which the parallel start relaxed. The list leaves out the state without moments, which lies at +861.", "Without a U, the gap in r²SCAN of a compound with moments on an open d shell can be several times too narrow.", "The ground state leaves out spin–orbit coupling, which is strong on Rh, and can change or remove the moments, and with them the order and any gap."]}}